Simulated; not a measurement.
{"title": "Ni dissolved in Ta₂N", "series": ["Guests in Ta₂N, between the sites", "Guests in Ta₂N, on the N site", "Guests in Ta₂N, on the Ta site", "Ni in conducting nitrides, between the sites", "Ni in conducting nitrides, on a metal's site", "Ni in conducting nitrides, on a non-metal's site"], "method": "Plane-wave PAW DFT in our DFT code, in a neutral periodic cell of the ideal crystal, of fixed size, at 0 K, with no zero-point energy or spin–orbit coupling. The learned potential PET-OMat-S 1.0 proposed starting structures, and gives none of the values. r²SCAN relaxed them with quicker settings: a 2×2×2 k-mesh, a smearing of 0.2 eV, coarser grids, larger cores for a host's late metals, and plane waves that fade out around 390 eV. r²SCAN's energies are single points at those structures, on a 6×6×6 mesh (interpolated from a coarser one) with that cutoff at 510 eV and a search for lower electronic and magnetic states, and are extrapolated from a smearing of 0.1 eV to none. PBEsol, RPBE and optB86b-vdW gave single points on the coarse mesh, with spin only where r²SCAN has moments and with those structures stretched to each one's own lattice, and take r²SCAN's correction for the mesh. Tantalum has 13 valence electrons.", "definitions": "A solution energy is that of putting one guest atom in the crystal, and is positive where that costs energy. The guest comes from face-centred cubic Ni, whose atoms' moments, in μB, are 0.7 in r²SCAN, 0.6 in PBEsol, 0.7 in RPBE and 0.6 in optB86b-vdW. A removed host atom goes to a reservoir at either of two limits. Each is where the host meets that pure element (body-centred cubic Ta; N₂ gas) or, if that comes first, where the other element's vacancies cost nothing. Each method has its own limits, which are named as in r²SCAN. These are outer bounds, which ignore antisites, the host's other compounds and any that the guest would form. A relaxation volume is by how much the defect would swell the crystal at a fixed shape (which the bulk modulus also assumes), from the cell's pressure. The strain energy is roughly what that swelling would take off the solution energy, and hasn't been taken off. A route's highest saddle includes the making of any vacancy, and so is its activation energy in equilibrium, along its easiest direction. Routes and sites that aren't listed aren't compared, and may be lower.", "known_errors": "These solution energies haven't been checked against measurements. Interstitials' barriers in compounds haven't been checked against measurements. In compounds, activation energies were on average 51% off the measured ones, and 9 of 10 were too high. That misses our mark for the values. In tests, a final mesh 1.6 times as dense moved 9 solution energies by 0.03 eV on average (0.9% of their size, and 0.06 eV at most). Cells of twice the size moved 15 solution energies by 0.05 eV on average (1.4% of their size, and 0.19 eV at most). VASP in our DFT code's place moved 9 solution energies by 0.01 eV on average (0.3% of their size, and 0.03 eV at most).", "host": {"name": "Ta₂N", "structure": "ε-Fe₂N type, a hexagonal metal with half its octahedral holes filled", "space_group": "P-31m (162)", "r²SCAN lattice constants, Å": [5.29, 5.29, 4.931], "r²SCAN bulk modulus, GPa": 298, "supercell": "108 sites, at least 11.67 Å from their images", "formation energy, eV per atom": {"r²SCAN": -1.03, "PBEsol": -1.06, "RPBE": -0.78, "optB86b-vdW": -1.03}, "r²SCAN mean Bader charges, e": {"Ta": 0.93, "N": -1.86}, "r²SCAN chemical potentials, in eV from the pure elements'": {"Ta-rich": {"Ta": 0.0, "N": -3.09}, "N-rich": {"Ta": -1.54, "N": 0.0}}}, "sites": {"on the Ta site": {"solution energy, eV": {"against pure Ta": {"r²SCAN": 2.3, "PBEsol": 2.28, "RPBE": 2.01, "optB86b-vdW": 2.18}, "Ta-rich": {"r²SCAN": 2.3, "PBEsol": 2.28, "RPBE": 2.01, "optB86b-vdW": 2.18}, "N-rich": {"r²SCAN": 0.76, "PBEsol": 0.69, "RPBE": 0.83, "optB86b-vdW": 0.63}}, "agreement": "r²SCAN, PBEsol, RPBE and optB86b-vdW put its value against pure Ta from 2.01 to 2.30 eV, a spread of 13% of r²SCAN's value.", "in r²SCAN": {"guest's nearest atoms' distances, Å": {"N": [2.07, 2.46, 2.47], "Ta": [2.61, 2.67, 2.67]}, "guest's Bader charge, e": -0.24, "guest's Bader volume, Å³": 13.2, "guest's moment, μB": 0.0, "relaxation volume, Å³": -2.4, "those distances in the perfect crystal, Å": {"N": [2.14, 2.16, 2.16]}, "guest's distance from the site, Å": 0.49, "largest move of a host atom, Å": 0.08, "strain energy of the fixed cell, eV": 0.0, "atoms around the guest (x y z from it, Å)": "N 1.92 0.01 0.75; N -0.72 -1.56 -1.76; N -0.72 1.58 -1.76; Ta -1.64 0.01 2.03; Ta 1.04 -1.51 1.94; Ta 1.03 1.52 1.94; Ta -2.41 -1.50 -0.48; Ta -2.41 1.52 -0.48; Ta 0.15 -3.01 -0.47; Ta 0.15 3.02 -0.47; Ta 2.78 -1.50 -0.46; Ta 2.78 1.51 -0.46; Ta -1.59 0.01 -2.90; N -3.34 0.01 0.74; Ta 0.99 -1.53 -2.98"}}, "on the N site": {"solution energy, eV": {"against pure N": {"r²SCAN": 5.49, "PBEsol": 5.64, "RPBE": 4.75, "optB86b-vdW": 5.5}, "Ta-rich": {"r²SCAN": 2.4, "PBEsol": 2.47, "RPBE": 2.4, "optB86b-vdW": 2.41}, "N-rich": {"r²SCAN": 5.49, "PBEsol": 5.64, "RPBE": 4.75, "optB86b-vdW": 5.5}}, "agreement": "r²SCAN, PBEsol, RPBE and optB86b-vdW put its value against pure N from 4.75 to 5.64 eV, a spread of 16% of r²SCAN's value.", "in r²SCAN": {"guest's nearest atoms' distances, Å": {"Ta": [2.33, 2.34, 2.34, 2.34, 2.34, 2.34]}, "guest's Bader charge, e": -1.66, "guest's Bader volume, Å³": 15.0, "guest's moment, μB": 0.0, "relaxation volume, Å³": 11.8, "those distances in the perfect crystal, Å": {"Ta": [2.16, 2.16, 2.16, 2.16, 2.16, 2.16]}, "guest's distance from the site, Å": 0.0, "largest move of a host atom, Å": 0.22, "strain energy of the fixed cell, eV": 0.09, "atoms around the guest (x y z from it, Å)": "Ta -1.06 -1.58 -1.35; Ta 1.06 -1.58 1.36; Ta 1.90 -0.12 -1.35; Ta -1.90 -0.12 1.36; Ta -0.84 1.71 -1.35; Ta 0.84 1.71 1.35; N 2.70 -1.55 0.00; N -2.70 -1.55 0.00; N 0.00 3.13 0.00", "each Wyckoff site's energy over the lowest, with the quicker settings, eV": [["1a", 0.91], ["2d", 0.0]]}}, "added, as an interstitial": {"solution energy, eV": {"r²SCAN": 3.27, "PBEsol": 3.24, "RPBE": 3.27, "optB86b-vdW": 3.09}, "agreement": "r²SCAN, PBEsol, RPBE and optB86b-vdW put it from 3.09 to 3.27 eV, a spread of 6% of r²SCAN's value.", "in r²SCAN": {"form": "The guest lies off the sites, 2.16 Å from the nearest.", "guest's nearest atoms' distances, Å": {"Ta": [2.32, 2.32, 2.32, 2.32, 2.33, 2.33], "N": [2.56, 2.56]}, "guest's Bader charge, e": -1.16, "guest's Bader volume, Å³": 12.5, "guest's moment, μB": 0.0, "relaxation volume, Å³": 10.6, "atoms around the guest (x y z from it, Å)": "Ta -0.94 1.62 -1.37; Ta 1.88 0.00 -1.37; Ta -0.94 -1.63 -1.37; Ta 0.94 1.62 1.37; Ta -1.88 0.00 1.37; Ta 0.94 -1.63 1.37; N 0.00 0.00 -2.56; N 0.00 0.00 2.56; N 0.00 3.05 0.00; N 2.65 1.53 0.00; N -2.65 1.53 0.00; N -2.65 -1.53 0.00; N 2.65 -1.53 0.00; N 0.00 -3.06 0.00", "strain energy of the fixed cell, eV": 0.07}}}, "compared": {"Ta-rich": {"lowest of these sites": {"r²SCAN": "Ta site", "PBEsol": "Ta site", "RPBE": "Ta site", "optB86b-vdW": "Ta site"}, "each route's highest saddle over the guest on its lowest site, eV": {"as an interstitial": {"r²SCAN": 3.07, "PBEsol": 2.97, "RPBE": 3.2, "optB86b-vdW": 2.89}, "by Ta vacancies": {"r²SCAN": 5.48, "PBEsol": 5.67, "RPBE": 5.0, "optB86b-vdW": 5.49}}, "lowest of these routes": {"r²SCAN": "as an interstitial", "PBEsol": "as an interstitial", "RPBE": "as an interstitial", "optB86b-vdW": "as an interstitial"}}, "N-rich": {"lowest of these sites": {"r²SCAN": "Ta site", "PBEsol": "Ta site", "RPBE": "Ta site", "optB86b-vdW": "Ta site"}, "each route's highest saddle over the guest on its lowest site, eV": {"as an interstitial": {"r²SCAN": 4.61, "PBEsol": 4.56, "RPBE": 4.38, "optB86b-vdW": 4.44}, "by Ta vacancies": {"r²SCAN": 3.94, "PBEsol": 4.08, "RPBE": 3.83, "optB86b-vdW": 3.94}}, "lowest of these routes": {"r²SCAN": "by Ta vacancies", "PBEsol": "by Ta vacancies", "RPBE": "by Ta vacancies", "optB86b-vdW": "by Ta vacancies"}}}, "run_times": ["r²SCAN relaxation of the perfect supercell, in our DFT code (108 atoms): 62 s on 16 vCPUs (AMD EPYC).", "r²SCAN single points at the full cutoff, on the fine mesh with a search for lower electronic states, and on the coarse mesh, in our DFT code, 6 runs (108 to 109 atoms): 356 to 706 s each on 32 vCPUs (AMD EPYC, Intel Xeon).", "single points in PBEsol, RPBE, optB86b-vdW, in our DFT code, 4 runs (108 to 109 atoms): 112 to 1,049 s each on 8 vCPUs (AMD EPYC, Intel Xeon).", "relaxations of a reference crystal or molecule in each functional, in our DFT code, 8 runs (1 to 9 atoms): 5 to 60 s each on 8 vCPUs (AMD EPYC).", "a search for single sites' forms with the learned potential PET-OMat-S 1.0, which only proposes structures, 2 runs (108 atoms): 77 to 282 s each on 4 vCPUs (AMD EPYC).", "r²SCAN relaxations of one site, in our DFT code, 2 runs (108 atoms): 260 to 480 s each on 8 vCPUs (AMD EPYC, Intel Xeon).", "a search for forms and paths with the learned potential PET-OMat-S 1.0, which only proposes structures (109 atoms): 1,301 s on 8 vCPUs (AMD EPYC).", "a stretch of the search for the lowest path, which is many r²SCAN relaxations and elastic bands, in our DFT code, 2 runs (109 atoms): 1,413 to 2,955 s each on 16 vCPUs (AMD EPYC, Intel Xeon).", "single points in HSE06, in our DFT code (109 atoms): 66 s on one H200."]}